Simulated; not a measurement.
{"formula": "Cu3SnF8", "space_group": "C222", "property": "magnetic ground state among collinear orders", "method": {"name": "r²SCAN", "program": "dft", "known_error": "On oxides and halides that come out as metals without a U in our tests, it told rightly whether a magnet has a net moment or is an antiferromagnet in 25 of 44, and gave moments to 32 of 38 that have no magnetic order. Its competing phases and elements may have used any of our builds. Put on one zero, their energies agreed within 0.13 meV per atom in nine of ten, but about one magnetic run in fifty ended in another state."}, "notes": ["The moments are spins alone, and a site's is that within a sphere whose radius is about 0.4 of its atom's shortest bond.", "A label such as Cu1 counts that element's sites, in the structure's order.", "The values with spin–orbit coupling rest on a further run, with no atom moved and the spins started along c. All the others leave it out.", "Without a U, r²SCAN can turn an insulating oxide or halide with moments into a metal.", "r²SCAN can give a metal moments that are too large, or that the real one lacks, and can choose the wrong order."], "caution": "Some of these results are doubtful; see the notes after them.", "values": {"magnetic_order": "ferromagnetic", "kind_of_order_is_decided_in_this_method": false, "net_moment_μB_per_formula_unit": 1.0, "magnetisation_T": 0.068, "site_moments_μB": {"Cu1": 0.36, "Cu2": 0.26, "F1": 0.05}, "spin_polarisation_at_fermi_level_percent": -100, "whole_band_gap_of_the_insulating_spin_eV": 1.08, "with_spin_orbit": {"sizes_of_spin_moments_μB": {"Cu": 0.29}, "net_spin_moment_μB_per_formula_unit": 0.99}, "without_it_on_the_same_k_points": {"sizes_of_spin_moments_μB": {"Cu": 0.29}, "net_spin_moment_μB_per_formula_unit": 1.0}, "list_of_orders": [{"order": "parallel spins", "energy_meV_per_magnetic_atom": 0}, {"order": "spins opposed in half of the Cu1–Cu2 pairs at 3.16 Å, none of the Cu2–Cu2 pairs at 3.93 Å and none at 4.48 Å", "energy_meV_per_magnetic_atom": 2.9}, {"order": "spins opposed in none of the Cu1–Cu2 pairs at 3.16 Å, none of the Cu2–Cu2 pairs at 3.93 Å and all at 4.48 Å", "energy_meV_per_magnetic_atom": 5.5}, {"order": "spins opposed in half of the Cu1–Cu2 pairs at 3.16 Å, all of the Cu2–Cu2 pairs at 3.93 Å and all at 4.48 Å", "energy_meV_per_magnetic_atom": 26}]}, "structure": {"cell": {"a": 5.421, "b": 9.894, "c": 6.408}, "sites": [["Cu", "2a", 0, 0, 0], ["Cu", "4k", 0.25, 0.25, 0.7779], ["Sn", "2d", 0, 0, 0.5], ["F", "4g", 0, 0.1959, 0], ["F", "4h", 0, 0.2025, 0.5], ["F", "8l", 0.2506, 0.4827, 0.7221]], "relaxed_in": "r²SCAN", "starting_structure": "a calculated one from the Alexandria database"}, "ground_state": {"method": "r²SCAN", "program": "dft", "energy_above_hull_meV_per_atom": 154}, "notes_on_the_results": {"notes": ["By their coarse meshes of k-points, the list's energies can be several meV off.", "The polarisation is averaged over about 0.1 eV, and is negative since it favours the minority spin.", "The magnetic order is undecided, since the lowest states are too close to rank with confidence. One of them has opposed spins and no net moment, and the values are for another. The pairs that F bridges at over 140° are Cu–F–Cu at 3.93 Å (150°) and 4.48 Å (156°).", "This is the lowest state found from 11 collinear starts. The list's distances and energies, per Cu, are from rougher runs with fewer k-points, on the structure relaxed from parallel spins. With the full k-points, and relaxed only where that promised a gain, the best other state lies 2.9 meV per Cu higher. The list leaves out further states, from +5.5 up.", "It is a half-metal, with its gap in the majority spin."]}}